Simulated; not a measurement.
{"formula": "NaLa2CoO6", "space_group": "P2_1/c", "property": "Bader charges", "method": {"name": "r²SCAN+U (U = 2.3 eV on Co), with Bader's analysis of the density", "program": "our DFT code", "known_error": "In our tests on over 100 crystals, our DFT code's and VASP's mean charges of an element differed by 0.01 e in the median, and by about 0.3 e at most, in perchlorates, where our DFT code's match a calculation with all the electrons."}, "notes": ["A Bader charge is not an oxidation state: in a salt it's usually smaller, and in an alloy it also counts how the atoms share the space.", "Our own script averages the atoms' charges, and gives any maximum of the density on a bond between two like atoms of a non-metal or metalloid to those atoms.", "The remaining notes are on the crystal's structure and ground state.", "In our tests on oxides, the gap in r²SCAN with a U missed measured ones by 0.5 eV on average, and was about as often too wide as too narrow.", "r²SCAN+U can choose the wrong magnetic order, or give one to a crystal that really has none."], "structure": {"cell": {"a": 5.525, "b": 5.728, "c": 9.58, "beta": 124.98}, "sites": [["Na", "2a", 0, 0, 0], ["La", "4e", 0.2607, 0.0535, 0.7492], ["Co", "2d", 0.5, 0, 0.5], ["O", "4e", 0.1928, 0.0258, 0.2742], ["O", "4e", 0.2715, 0.6821, 0.0409], ["O", "4e", 0.3668, 0.2292, 0.0488]], "relaxed_in": "r²SCAN+U (U = 2.3 eV on Co)", "starting_structure": "a calculated one from the Alexandria database"}, "values": {"mean_charges_e": {"Na": 0.86, "La": 2.17, "Co": 1.79, "O": -1.16}, "mean_basin_volumes_Å3": {"Na": 6.6, "La": 17.9, "Co": 6.3, "O": 12.6}}, "ground_state": {"method": "r²SCAN+U", "program": "our DFT code", "energy_above_hull_meV_per_atom": 85, "magnetic_order": "antiferromagnetic"}, "run_times": {"this_property": ["Our DFT code, r²SCAN+U single point with Bader charges (40 atoms, 80 k-points, spin-polarised): 2.0 min on 16 vCPUs (Intel Xeon)."]}}